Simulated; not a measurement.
{"formula": "C4H4Li2O6", "space_group": "C2", "property": "spin–orbit splittings at the band edges", "method": {"name": "r²SCAN with spin–orbit coupling", "program": "dft", "known_error": "In our tests on 11 semiconductors with no atom heavier than tellurium, r²SCAN's split-off energies were typically 5% under the measured ones (in Carrier and Wei, arXiv:cond-mat/0403409), while its gaps are usually too narrow, and its spin splittings have had only one test against measurement (Sakano et al., arXiv:1205.3005)."}, "notes": ["The bands, and so the gap, were made self-consistent with spin–orbit coupling, with no atom moved.", "Coordinates of k are in the reciprocal axes of the conventional cell.", "The remaining notes are on the crystal's structure and ground state.", "Another structure of this formula may hold other molecules, as an isomer does, and then isn't a form of the same compound.", "The gap in r²SCAN+rVV10 is typically 20 to 30% too narrow, by our tests."], "caution": "The crystal's structure or ground state is in some doubt; see the notes after the results.", "structure": {"cell": {"a": 14.955, "b": 4.965, "c": 10.371, "beta": 131.88}, "sites": [["Li", "4c", 0.1752, 0, 0.4213], ["Li", "4c", 0.1811, 0.1329, 0.947], ["H", "4c", 0.0091, 0.1126, 0.6198], ["H", "4c", 0.0858, 0.5562, 0.9906], ["H", "4c", 0.0901, 0.5823, 0.4973], ["H", "4c", 0.1076, 0.0209, 0.1117], ["C", "4c", 0.0163, 0.724, 0.442], ["C", "4c", 0.0689, 0.4095, 0.0508], ["C", "4c", 0.0906, 0.6198, 0.7386], ["C", "4c", 0.1364, 0.5105, 0.2337], ["O", "4c", 0.0568, 0.9796, 0.4427], ["O", "4c", 0.1052, 0.1563, 0.0398], ["O", "4c", 0.1066, 0.3689, 0.7535], ["O", "4c", 0.1344, 0.7611, 0.2483], ["O", "4c", 0.1583, 0.7827, 0.8615], ["O", "4c", 0.1861, 0.346, 0.3568]], "relaxed_in": "r²SCAN+rVV10", "starting_structure": "a measured one from the Crystallography Open Database"}, "values": {"r²SCAN_gap_without_the_coupling_eV": 5.04, "r²SCAN_gap_with_the_coupling_eV": 5.04, "valence_top_at": "near k = (0.43, 0.01, 0.25)", "conduction_bottom_at": "Γ", "valence_spin_splitting_meV": 1, "valence_spin_splitting_coefficient_α_eV_Å": "under 0.05", "conduction_spin_splitting_meV": 0, "conduction_spin_splitting_coefficient_α_eV_Å": "under 0.05"}, "ground_state": {"method": "r²SCAN+rVV10", "program": "dft", "energy_above_hull_meV_per_atom": 131, "magnetic_order": "none"}, "notes_on_the_results": {"notes": ["Without the coupling, neither edge is a threefold level that lies clear of the other bands, so no split-off energy is given.", "Spins at the valence edge: the band's two branches lie within 1 meV of each other. Near the zone-boundary point k = (0, 0, 0.5) they have no splitting that is linear in k, or one with a coefficient under 0.05 eV Å.", "Spins at the conduction edge: the band's two branches lie within 1 meV of each other. Near Γ they have no splitting that is linear in k, or one with a coefficient under 0.05 eV Å.", "The remaining notes are on the crystal's structure and ground state.", "Another structure of this formula, a measured one (COD 4508049) in space group P2_1/c, lies 6 meV per atom below the crystal."]}, "run_times": {"this_property": ["r²SCAN single point (32 atoms, 40 k-points): 16 s on 4 vCPUs (AMD EPYC).", "r²SCAN single point (32 atoms, 144 k-points): 14 s on 16 vCPUs (AMD EPYC).", "r²SCAN single point with band energies, 2 runs (32 atoms, 40 k-points): 10 s (bands at 26 k-points) and 12 s (bands at 60 k-points) on 16 vCPUs (AMD EPYC).", "r²SCAN+SOC single point with band energies (32 atoms, 40 k-points, with a search for the band edges over many further k-points): 60 s on 16 vCPUs (AMD EPYC).", "Together these used 27 vCPU-minutes."]}}